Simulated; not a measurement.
{"formula": "Pb2Se5", "space_group": "P1", "property": "Seebeck coefficient against doping and temperature", "of": {"carriers": "electrons"}, "method": {"name": "Boltzmann equation at a constant relaxation time, on r²SCAN's bands with spin–orbit coupling and without rVV10", "program": "The DFT code and BoltzTraP2 26.3.1", "known_error": "In our tests on 18 doped crystals with gaps under 1 eV in r²SCAN, it missed 76 measured coefficients by 24 μV/K in the median, and nine in ten by under 100."}, "notes": ["BoltzTraP2 interpolated the bands from 636 k-points that symmetry leaves distinct, and misses further points near the edges by about 3 meV.", "Each mass is that of one parabolic band with as many electrons and the same conductivity or Seebeck coefficient. Those are of the electrons alone, and count the undoped crystal's own among them.", "While one sign of carrier conducts, the coefficient depends on how the relaxation time changes with energy, and not on its length. The second set of values has scattering in proportion to the density of states, which in doped crystals missed measurements by more, nearly always falling short, and sometimes had the wrong sign.", "The highest power factor is sought among the dopings of 10¹⁷ to 10²¹ per cm³ that give the coefficient the carriers' own sign, and leave the Fermi level within 0.5 eV of the gap.", "Doping only moves the Fermi level in the static crystal's bands, which is crude at 10²¹ per cm³. Phonon drag and polarons are left out, and whether the crystal can be so doped or so heated isn't calculated.", "The remaining notes are on the crystal's structure and ground state.", "The ground state's two gaps alone don't show whether spin–orbit coupling has inverted the bands.", "Without spin–orbit coupling, the gap in r²SCAN+rVV10 of a compound of Pb, Bi or Po can be far wider than the real one, as it is in PbTe and Bi₂Te₃."], "caution": "Some of these results are doubtful; see the notes after them.", "structure": {"cell": {"a": 5.412, "b": 6.06, "c": 6.213, "alpha": 95.35, "beta": 94.67, "gamma": 106.42}, "sites": [["Pb", "1a", 0, 0, 0], ["Pb", "1a", 0.2205, 0.483, 0.4666], ["Se", "1a", -0.0156, -0.0627, 0.4948], ["Se", "1a", 0.1411, 0.5626, 0.99], ["Se", "1a", 0.5566, 0.5569, 0.8929], ["Se", "1a", 0.5732, 0.246, 0.2475], ["Se", "1a", 0.5778, 1.0054, 0.5402]], "relaxed_in": "r²SCAN+rVV10", "starting_structure": "a calculated one from the Alexandria database"}, "values": {"net_doping_per_cm3": [1e+18, 1e+19, 1e+20, 1e+21], "seebeck_coefficient_microvolt_per_K": {"300 K": [-488, -328, -162, -30], "600 K": [-172, -291, -232, -58], "900 K": [-131, -160, -234, -81]}, "seebeck_coefficient_with_scattering_by_density_of_states_microvolt_per_K": {"300 K": [-360, -218, -92, -36], "600 K": [-42, -169, -178, -60], "900 K": [-87, -110, -191, -73]}, "seebeck_coefficient_by_axis_microvolt_per_K": {"best conducting": {"300 K": [-509, -332, -166, -33], "600 K": [-288, -353, -238, -60], "900 K": [-228, -248, -254, -81]}, "second": {"300 K": [-429, -315, -144, -1], "600 K": [85, -61, -195, -17], "900 K": [154, 139, -84, -52]}, "third": {"300 K": [-325, -292, -132, -7], "600 K": [176, 29, -183, -47], "900 K": [132, 110, -102, -125]}}, "conductivity_over_relaxation_time_1e18_per_ohm_m_s": {"300 K": [0.088, 0.83, 8.2, 68], "600 K": [0.86, 1.2, 7.7, 65], "900 K": [3.6, 3.8, 8.2, 62]}, "conductivity_over_relaxation_time_by_axis_1e18_per_ohm_m_s": {"best conducting": {"300 K": [0.22, 2.1, 21, 190], "600 K": [1.9, 3.0, 21, 180], "900 K": [7.9, 8.7, 22, 170]}, "second": {"300 K": [0.026, 0.23, 2.2, 9.9], "600 K": [0.38, 0.39, 1.8, 8.9], "900 K": [1.7, 1.6, 1.9, 8.2]}, "third": {"300 K": [0.019, 0.15, 1.3, 5.0], "600 K": [0.34, 0.29, 0.98, 4.9], "900 K": [1.1, 1.0, 1.1, 5.5]}}, "undoped_seebeck_coefficient_microvolt_per_K": {"300 K": -180, "600 K": -151, "900 K": -128}, "undoped_seebeck_coefficient_with_scattering_by_density_of_states_microvolt_per_K": {"300 K": 3, "600 K": -24, "900 K": -85}, "undoped_seebeck_coefficient_by_axis_microvolt_per_K": {"best conducting": {"300 K": -360, "600 K": -270, "900 K": -225}, "second": {"300 K": 318, "600 K": 94, "900 K": 155}, "third": {"300 K": -9, "600 K": 188, "900 K": 135}}, "undoped_conductivity_over_relaxation_time_1e18_per_ohm_m_s": {"300 K": 0.027, "600 K": 0.84, "900 K": 3.5}, "undoped_conductivity_over_relaxation_time_by_axis_1e18_per_ohm_m_s": {"best conducting": {"300 K": 0.055, "600 K": 1.8, "900 K": 7.9}, "second": {"300 K": 0.016, "600 K": 0.39, "900 K": 1.7}, "third": {"300 K": 0.012, "600 K": 0.35, "900 K": 1.1}}, "undoped_carriers_of_each_sign_per_cm3": {"300 K": 2e+17, "600 K": 6.9e+18, "900 K": 3.3e+19}, "fermi_level_above_the_conduction_band_bottom_eV": {"300 K": [-0.07, -0.01, 0.07, 0.26], "600 K": [-0.12, -0.09, 0.03, 0.26], "900 K": [-0.12, -0.11, -0.02, 0.25]}, "conductivity_mass_in_electron_masses": {"300 K": [0.34, 0.34, 0.34, 0.41], "600 K": [0.36, 0.36, 0.37, 0.43], "900 K": [0.39, 0.39, 0.39, 0.46]}, "seebeck_mass_in_electron_masses": {"300 K": [1.2, 1.3, 1.5, 1.0], "600 K": [1.4, 1.4, 1.4, 0.98], "900 K": [1.3, 1.3, 1.2, 0.95]}, "highest_power_factor_over_relaxation_time_1e10_W_per_m_K2_s": {"300 K": 23, "600 K": 49, "900 K": 66}, "doping_at_that_power_factor_per_cm3": {"300 K": 2e+20, "600 K": 3e+20, "900 K": 3e+20}, "seebeck_coefficient_at_that_power_factor_microvolt_per_K": {"300 K": -124, "600 K": -162, "900 K": -166}, "gap_of_these_bands_eV": 0.22}, "ground_state": {"method": "r²SCAN+rVV10", "program": "dft", "energy_above_hull_meV_per_atom": 88, "magnetic_order": "none"}, "notes_on_the_results": {"notes": ["The undoped crystal's own electrons and holes change the coefficient by 10 μV/K or more up to 10¹⁸ per cm³ at 300 K, up to 10¹⁹ at 600 K and up to 10²⁰ at 900 K, and the second set's often at heavier doping and lower temperature too. Those values hang on the gap, and on giving electrons and holes the same relaxation time. r²SCAN usually makes a gap too narrow. HSE06 gives these bands a gap of 0.59 eV.", "The bands have a gap of 0.22 eV, against a gap of 0.29 eV without spin–orbit coupling.", "Within 0.3 eV of their bottom, the conduction bands have minima at a point near k = (0.5, 0.08, −0.43) (2 valleys, in one spin–orbit branch), at a point near k = (−0.51, 0.47, 0.12) (2 valleys, in one spin–orbit branch, 0.03 eV higher) and at the zone-boundary point k = (0.5, −0.5, 0) (one valley, in one spin–orbit branch, 0.05 eV higher). Here k is in the reciprocal axes of the conventional cell. Valleys with a barrier of under 15 meV between them count as one. Where the coupling parts the spins, a valley that is named for a point may lie beside it.", "The undoped values hang on the gap, and the coefficient above all on the assumption that electrons and holes have the same relaxation time. At 300 K the two sets disagree even in its sign, so the bands alone don't settle it.", "The values without an axis are for grains of all orientations side by side. In so low a symmetry the axes are the conductivity's principal ones, which are found anew at each doping and temperature. It can conduct under 5% as well along the second and along the third as it does at best, so the coefficient there is of little use, and a few carriers of the other sign can set it.", "The remaining notes are on the crystal's structure and ground state.", "The crystal's relaxation moved far from the starting structure."]}, "run_times": {"this_property": ["r²SCAN single point, 2 runs (7 atoms): 18 s (48 k-points) and 59 s (210 k-points) on 4 vCPUs (AMD EPYC).", "r²SCAN single point with band energies (7 atoms, 120 k-points, bands at 356 k-points): 15 s on 16 vCPUs (AMD EPYC).", "r²SCAN single point with band energies, 2 runs (7 atoms, 120 k-points): 31 s (bands at 30 k-points) and 49 s (bands at 75 k-points) on 4 vCPUs (AMD EPYC).", "r²SCAN+SOC single point with band energies, 3 runs (7 atoms, 112 k-points): from 24 s (bands at 106 k-points) to 2.1 min (bands at 307 k-points) on 16 vCPUs, summing to 3.5 min.", "BoltzTraP2, band interpolation and Boltzmann transport (7 atoms, 14 bands, 636 irreducible k-points): 13 s on 4 vCPUs (AMD EPYC).", "BoltzTraP2, band interpolation and search for valleys (7 atoms, 14 bands, 636 irreducible k-points): 8 s on 4 vCPUs (AMD EPYC).", "Together these used 71 vCPU-minutes."]}}